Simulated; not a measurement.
{"formula": "Ba2PtSi3", "space_group": "Pmm2", "property": "relaxed structure and formation energy", "method": {"name": "r²SCAN", "program": "dft", "known_error": "On alloys and other crystals with few anions or none in our tests, it missed measured formation enthalpies by 0.05 eV per atom and volumes by 1.5% on average. Its competing phases and elements may have used any of our builds. Put on one zero, their energies agreed within 0.13 meV per atom in nine of ten, but about one magnetic run in fifty ended in another state."}, "notes": ["A learned potential took the relaxation's first steps, and DFT finished it. No distortion of lower symmetry was looked for, except any that an order of spins or orbitals brings, so the crystal may be unstable against one.", "The values with spin–orbit coupling rest on a further run, with no atom moved. All the others leave it out.", "The hull is built from a list of measured and predicted phases of these elements, in the same method. Most of those were relaxed by a learned potential and then loosely by DFT, which in a few left the potential's cell as it was.", "In our tests the cohesive energies of 22 transition metals missed by 0.4 eV per atom on average, and a compound carries its elements' errors in proportion.", "The states at the Fermi level are averaged over about 0.1 eV.", "A label such as Ba1 counts that element's sites, in the structure's order.", "The formation energy is relative to bcc Ba, fcc Pt and diamond Si."], "values": {"formation_energy_eV_per_atom": -0.734, "energy_above_hull_meV_per_atom": 33, "cohesive_energy_eV_per_atom": 4.69, "band_gap_eV": 0.0, "states_at_fermi_level_per_eV_per_atom": 0.49, "unenhanced_sommerfeld_coefficient_mJ_per_K2_per_mol_of_atoms": 1.16, "density_g_per_cm3": 5.98, "volume_Å3_per_atom": 25.64, "magnetic_order": "none", "formation_energy_with_spin_orbit_eV_per_atom": -0.728, "band_gap_with_spin_orbit_eV": 0.0, "states_at_fermi_level_with_spin_orbit_per_eV_per_atom": 0.51, "dimensions_of_bonding": 3, "is_polar": true, "nearest_neighbours_Å": {"Pt–Si": 2.37, "Si–Si": 2.42, "Ba–Si": 3.46, "Ba–Pt": 3.48}, "neighbours": {"Ba1": "10 Si (4 at 3.46, 4 at 3.50 and 2 at 3.57 Å), 2 Pt at 3.57 Å and 6 Ba (2 at 4.06, 2 at 4.21 and 2 at 4.24 Å)", "Ba2": "4 Pt at 3.48 Å, 8 Si (4 at 3.48, 2 at 3.53 and 2 at 3.62 Å) and 6 Ba (2 at 4.06, 2 at 4.21 and 2 at 4.24 Å)", "Pt": "3 Si (2 at 2.37 and 1 at 2.43 Å) and 6 Ba (4 at 3.48 and 2 at 3.57 Å)", "Si1": "1 Pt at 2.43 Å, 2 Si at 2.43 Å and 6 Ba (4 at 3.48 and 2 at 3.57 Å)", "Si2": "3 Si (1 at 2.42 and 2 at 2.43 Å) and 6 Ba (4 at 3.46 and 2 at 3.62 Å)", "Si3": "2 Pt at 2.37 Å, 1 Si at 2.42 Å and 6 Ba (4 at 3.50 and 2 at 3.53 Å)"}, "lowest_mixture_of_other_formulas": [{"formula": "BaSi2", "space_group": "Pnma", "share_of_atoms": 0.5, "formation_energy_eV_per_atom": -0.456, "structure_is_from": "the Materials Project"}, {"formula": "BaPtSi", "space_group": "P2_13", "share_of_atoms": 0.5, "formation_energy_eV_per_atom": -1.078, "structure_is_from": "the Materials Project"}], "energy_above_that_mixture_meV_per_atom": 33}, "structure": {"cell": {"a": 4.059, "b": 5.111, "c": 7.415}, "sites": [["Ba", "1a", 0, 0, 0], ["Ba", "1c", 0.5, 0, 0.5018], ["Pt", "1b", 0, 0.5, 0.6643], ["Si", "1b", 0, 0.5, 0.337], ["Si", "1d", 0.5, 0.5, 0.1569], ["Si", "1d", 0.5, 0.5, 0.8306]], "relaxed_in": "r²SCAN", "before_relaxation": {"source": "a calculated one from the Alexandria database", "space_group": "Pmm2", "cell": {"a": 4.088, "b": 5.122, "c": 7.42}, "sites": [["Ba", "1a", 0, 0, 0], ["Ba", "1c", 0.5, 0, 0.4977], ["Pt", "1b", 0, 0.5, 0.663], ["Si", "1b", 0, 0.5, 0.3336], ["Si", "1d", 0.5, 0.5, 0.1551], ["Si", "1d", 0.5, 0.5, 0.83]]}}, "notes_on_the_results": {"notes": ["Another structure of this formula, one from Alexandria in space group Fmmm, lies 19 meV per atom below the crystal. That structure has a formation energy of −0.753 eV per atom and 25.6 Å³ per atom, and is listed with 12 atoms in its primitive cell. On its own mesh of k-points, that structure's gap is zero in r²SCAN.", "No moments survive from a start with parallel spins."]}, "run_times": {"relaxation_and_ground_state": ["The learned potential PET-MAD, first guess at the structure, which DFT may not use (6 atoms): 12 s on 4 vCPUs (AMD EPYC).", "r²SCAN single point, 4 runs (6 atoms): from 10 s (224 k-points, light settings) to 31 s (560 k-points) on 4 vCPUs (Intel Xeon), summing to 87 s.", "r²SCAN relaxation (6 atoms, 252 k-points, 5 steps): 32 s on 4 vCPUs (Intel Xeon).", "r²SCAN single point with band energies (6 atoms, 280 k-points, bands at 270 k-points): 12 s on 16 vCPUs (Intel Xeon).", "r²SCAN single point with density of states (6 atoms, 120 k-points, 960-point k-mesh for the density of states): 20 s on 4 vCPUs (Intel Xeon).", "r²SCAN+SOC single point with density of states (6 atoms, 120 k-points, 960-point k-mesh for the density of states): 19 s on 16 vCPUs (Intel Xeon).", "Together these used 18 vCPU-minutes."]}}